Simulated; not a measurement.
{"formula": "SbI3", "space_group": "R-3", "property": "the band gap in LAK, TASK, mTASK or HLE17, semilocal stand-ins for a hybrid", "method": {"name": "a meta-GGA made for gaps, starting from the crystal as relaxed in r²SCAN+rVV10", "program": "VASP 6.6.1", "settings": {"functional": "TASK"}, "run_in": "TASK", "in_general": "Each meta-GGA is self-consistent on the ground state's structure and magnetic order, without spin–orbit coupling. In our tests against measured gaps, mean errors for s–p semiconductors and wide-gap insulators were: TASK +0.1 and −0.5 eV, mTASK +0.4 and +0.5, LAK −0.2 and −2.4, HLE17 −0.3 and −1.7, and r²SCAN −0.6 and −2.5. All were low for oxides with empty d shells, and TASK averaged −0.7 in oxides and fluorides. VASP gives the levels, and our own scripts find the band edges. Any check in GPAW calls Libxc through a wrapper of our own for LAK and HLE17, and makes some of its PAW files afresh."}, "values": {"band_gap_in_TASK_in_eV": 2.66, "excess_of_the_least_direct_gap_over_the_band_gap_in_TASK_in_eV": 0.07}, "structure": {"cell": {"a": 7.423, "c": 20.701}, "sites": [["Sb", "6c", 0, 0, 0.1683], ["I", "18f", 0.0057, 0.3366, 0.919]], "relaxed_in": "r²SCAN+rVV10", "starting_structure": "a measured one from the Crystallography Open Database"}, "notes_on_the_results": {"notes": ["Band gap in TASK, by VASP, on the structure that r²SCAN+rVV10 gave: 2.66 eV, indirect, from the zone-boundary point k = (0, 0, 1.5) to a point near k = (0.05, 0.25, 0.54). The least direct gap is 2.73 eV, at a point near k = (0.05, 0.2, 0.63). Here k is in the reciprocal axes of the conventional cell.", "Band gap in r²SCAN+rVV10 itself, by our DFT code in the ground state: 2.25 eV, indirect, from a point near k = (0, 0.05, 1.12) to a point near k = (0.16, 0.15, 0.24)."]}, "run_times": {"this_calculation": ["VASP, TASK ground state and band-edge search (8 atoms, 3×3×3 k-mesh): 5.3 min on 16 vCPUs (AMD EPYC)."]}}